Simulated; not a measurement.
{"series": "O3* → O2* + O* on Ir(111)", "what_changes": "the layer that covers the face", "about": "These values are gathered from the members' own records, and the series may have further members that aren't given here. A pair of members is compared in the methods that have both. The methods disagree on it if two put it in opposite orders, each by more than any stated margin, and it's otherwise too close to tell if one is within that margin. Signs are counted likewise. A percentage is null where the mean size is within the margin. Agreement between methods doesn't show that they're right.", "quantities": [{"quantity": "the top above the free molecule, in eV", "methods_and_checks": ["Plane-wave PAW DFT. rev-vdW-DF2 made the structures and vibrations, from starts that learned potentials proposed, and r²SCAN+rVV10, optB88-vdW and RPBE are single points on those structures. optB88-vdW is close kin to rev-vdW-DF2, so their agreement shows little. RPBE has no dispersion, so it binds large fragments too weakly, to the slab and to each other. A star marks what is adsorbed. Energies are electronic, with no zero-point energy unless they say so. PET-MAD ran with D3 dispersion. A covered cell keeps its whole layer, and no barrier to getting through that is counted. Against 15 barriers of small molecules on Ru, Rh, Ir and NiAl, derived from measurements (three are those of functionals that match molecular beams, one of them RPBE), the mean absolute error was 0.41 eV (46% of the mean size) in rev-vdW-DF2, 0.50 (55%) in r²SCAN+rVV10, 0.35 (39%) in optB88-vdW and 0.16 (18%) in RPBE. On average rev-vdW-DF2 put the 7 from the gas 0.56 eV (77%) too low, the 5 splittings on the surface 0.29 eV (31%) too low and the 3 recombinations 0.28 eV (22%) too high. In rev-vdW-DF2, 29 differences between them of over 0.2 eV (0.87 on average) were 58% off, and 86% had the right sign. So rev-vdW-DF2 missed our pass mark (0.2 eV and 25%, with differences under 50% off and 85% right in sign). RPBE met it. Trends between faces are barely tested. No measured case had a halogen, a precursor or a large ligand, or was on Mo or a silicide. That check is of clean faces. Among spectators only two values were checked, water's binding among O on Ru and CO's barrier to burning among O on Rh (with 0.44 of a layer, against the measured 0.5), and the mean absolute error was 0.18 eV (20% of the mean size) in rev-vdW-DF2, 0.33 (37%) in r²SCAN+rVV10, 0.18 (21%) in optB88-vdW and 0.27 (30%) in RPBE. These are too few for a pass."], "members": [{"member": "(EtCp)*, 2 in the cell, or 1.2 a nm² (EtCp is ethylcyclopentadienyl, C7H9)", "note": "On the lowest proposed path DFT found no saddle, and its start relaxed straight to the products. Its own record lists doubts.", "rev-vdW-DF2": -2.91, "r²SCAN+rVV10": -3.33, "optB88-vdW": -3.02, "RPBE": -1.85}, {"member": "(MeCp)*, 2 in the cell, or 1.2 a nm² (MeCp is methylcyclopentadienyl, C6H7)", "note": "On the lowest proposed path DFT found no saddle, and its start relaxed straight to the products. Its own record lists doubts.", "rev-vdW-DF2": -2.93, "r²SCAN+rVV10": -3.35, "optB88-vdW": -3.03, "RPBE": -1.86}, {"member": "(Cp)*, 3 in the cell, or 1.9 a nm² (Cp is cyclopentadienyl, C5H5)", "note": "On the lowest proposed path DFT found no saddle, and its start relaxed straight to the products. Its own record lists doubts. ", "r²SCAN+rVV10": -3.53, "optB88-vdW": -3.2, "RPBE": -1.91}, {"member": "(EtCp)*, 3 in the cell, or 1.9 a nm² (EtCp is ethylcyclopentadienyl, C7H9)", "note": "On the lowest proposed path DFT found no saddle, and its start relaxed straight to the products. Its own record lists doubts.", "r²SCAN+rVV10": -3.58, "optB88-vdW": -3.26, "RPBE": -1.92}, {"member": "(MeCp)*, 3 in the cell, or 1.9 a nm² (MeCp is methylcyclopentadienyl, C6H7)", "note": "On the lowest proposed path DFT found no saddle, and its start relaxed straight to the products. Its own record lists doubts.", "r²SCAN+rVV10": -3.54, "optB88-vdW": -3.23, "RPBE": -1.91}, {"member": "acac*, 3 in the cell, or 1.9 a nm² (acac is acetylacetonate, C5H7O2)", "note": "In DFT a rough band between a minimum of the reactants and one of the products showed no saddle above both, so the top is the highest minimum on it. Its own record lists doubts.", "rev-vdW-DF2": -2.86, "r²SCAN+rVV10": -3.25, "optB88-vdW": -2.98, "RPBE": -1.89}, {"member": "hfac*, 3 in the cell, or 1.9 a nm² (hfac is hexafluoroacetylacetonate, C5HO2F6)", "note": "On the lowest proposed path DFT found no saddle, and its start relaxed straight to the products. Its own record lists doubts.", "rev-vdW-DF2": -2.54, "r²SCAN+rVV10": -2.94, "optB88-vdW": -2.65, "RPBE": -1.33}, {"member": "Me-amd*, 4 in the cell, or 2.5 a nm² (Me-amd is N,N'-dimethylacetamidinate, C4H9N2)", "note": "In DFT a rough band between a minimum of the reactants and one of the products showed no saddle above both, so the top is the highest minimum on it. Its own record lists doubts.", "rev-vdW-DF2": -3.09, "r²SCAN+rVV10": -3.53, "optB88-vdW": -3.23, "RPBE": -2.04}, {"member": "CH2CHCH2*, 3 in the cell, or 2.9 a nm²", "note": "On the lowest proposed path DFT found no saddle, and its start relaxed straight to the products. Its own record lists doubts.", "rev-vdW-DF2": -3.11, "r²SCAN+rVV10": -3.57, "optB88-vdW": -3.2, "RPBE": -1.76}, {"member": "PF3*, 3 in the cell, or 2.9 a nm²", "note": "On the lowest proposed path DFT found no saddle, and its start relaxed straight to the products. Its own record lists doubts.", "rev-vdW-DF2": -2.69, "r²SCAN+rVV10": -3.11, "optB88-vdW": -2.8, "RPBE": -1.6}, {"member": "acac*, 5 in the cell, or 3.1 a nm² (acac is acetylacetonate, C5H7O2)", "note": "On the lowest proposed path DFT found no saddle, and its start relaxed straight to the products. Its own record lists doubts. ", "rev-vdW-DF2": -2.83, "r²SCAN+rVV10": -3.19, "optB88-vdW": -2.87, "RPBE": -1.48}, {"member": "O*, 6 in the cell, or 5.8 a nm²", "note": "In DFT a rough band between a minimum of the reactants and one of the products showed no saddle above both, so the top is the highest minimum on it. Its own record lists doubts.", "rev-vdW-DF2": -2.46, "r²SCAN+rVV10": -2.87, "optB88-vdW": -2.53, "RPBE": -1.47}, {"member": "CO*, 8 in the cell, or 7.8 a nm²", "note": "On the lowest proposed path DFT found no saddle, and its start relaxed straight to the products. Its own record lists doubts. ", "rev-vdW-DF2": -2.38, "r²SCAN+rVV10": -2.85, "optB88-vdW": -2.46, "RPBE": -0.94}, {"member": "Cl*, 8 in the cell, or 7.8 a nm²", "note": "On the lowest proposed path DFT found no saddle, and its start relaxed straight to the products. Its own record lists doubts.", "r²SCAN+rVV10": -1.91, "optB88-vdW": -1.9, "RPBE": -0.51}, {"member": "O*, 10 in the cell, or 9.7 a nm²", "note": "Its own record lists doubts. ", "rev-vdW-DF2": -1.57, "r²SCAN+rVV10": -1.91, "optB88-vdW": -1.61, "RPBE": -0.57}]}]}